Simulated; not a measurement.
{"formula": "Sr3In6Sn5", "space_group": "Pmmn", "property": "Bader charges", "method": {"name": "r²SCAN, with Bader's analysis of the density", "program": "our DFT code", "known_error": "In our tests on over 100 crystals, our DFT code's and VASP's mean charges of an element differed by 0.01 e in the median, and by about 0.3 e at most, in perchlorates, where our DFT code's match a calculation with all the electrons."}, "notes": ["Sites are numbered by element in the order of the structure's list, and are given only where an element's atoms differ by 0.05 e or more.", "A Bader charge is not an oxidation state: in a salt it's usually smaller, and in an alloy it also counts how the atoms share the space.", "Our own script averages the atoms' charges, and gives any maximum of the density on a bond between two like atoms of a non-metal or metalloid to those atoms.", "Electrons between the atoms, as in an electride, count as an atom's unless the density has a maximum there.", "The values leave out spin–orbit coupling.", "The remaining notes are on the crystal's structure and ground state.", "r²SCAN puts grey tin, the reference for Sn, about 0.1 eV per atom too far below white tin, the metal (against the real difference in Mehl et al., arXiv:2010.07168). So a metal's formation energy can be about 0.1 eV too high for each Sn atom, as our fit to measured intermetallics also finds, with a wide scatter. That changes its energy above the hull only where elemental Sn is a competing phase."], "caution": "The crystal's structure or ground state is in some doubt; see the notes after the results.", "values": {"mean_charges_e": {"Sr": 1.4, "In": -0.18, "Sn": -0.63}, "charges_of_unlike_sites_e": {"In1": -0.32, "In2": -0.16, "In3": -0.1, "In4": -0.19, "Sn1": -0.6, "Sn2": -0.56, "Sn3": -0.71}, "mean_basin_volumes_Å3": {"Sr": 22.4, "In": 29.8, "Sn": 35.3}}, "structure": {"origin_choice": 2, "cell": {"a": 4.65, "b": 15.687, "c": 11.589}, "sites": [["Sr", "2a", 0.25, 0.25, 0.2419], ["Sr", "4e", 0.25, 0.5835, 0.2491], ["In", "2b", 0.25, 0.75, 0.0266], ["In", "2b", 0.25, 0.75, 0.501], ["In", "4e", 0.25, 0.0919, 0.5158], ["In", "4e", 0.25, 0.5725, 0.8848], ["Sn", "2a", 0.25, 0.25, 0.6696], ["Sn", "4e", 0.25, 0.1152, 0.9723], ["Sn", "4e", 0.25, 0.5826, 0.6364]], "relaxed_in": "r²SCAN", "starting_structure": "a calculated one from the Alexandria database"}, "ground_state": {"method": "r²SCAN", "program": "our DFT code", "energy_above_hull_meV_per_atom": 65, "magnetic_order": "none"}, "notes_on_the_results": {"notes": ["The remaining notes are on the crystal's structure and ground state.", "The crystal's relaxation moved far from the starting structure."]}, "run_times": {"this_property": ["Our DFT code, r²SCAN single point with Bader charges (28 atoms, 144 k-points): 3.1 min on 16 vCPUs (Intel Xeon)."]}}